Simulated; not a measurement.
{"formula": "AgHf(BO3)2", "space_group": "C2/c", "property": "effective masses", "method": {"name": "r²SCAN without spin–orbit coupling or phonons, as the bare bands' conductivity masses, averaged over each edge's carriers at 300 K", "program": "The DFT code and BoltzTraP2 26.3.1"}, "notes": ["A carrier's mass is the harmonic mean over directions.", "The distance to the next band is the least at one k-point, among the states within 0.1 eV of the edge.", "The moments are held in their order, which a real crystal may have lost at 300 K. Another order, even of nearly the same energy, can halve or double a heavy mass.", "Values are capped at 50 mₑ. A heavier mass is only rough, and the interpolation's noise can make it far too light.", "The remaining notes are on the crystal's structure and ground state.", "r²SCAN can choose the wrong magnetic order, or give one to a crystal that really has none."], "caution": "Some of these results are doubtful; see the notes after them.", "structure": {"cell": {"a": 7.279, "b": 9.804, "c": 6.509, "beta": 109.4}, "sites": [["Ag", "4e", 0, 0.0906, 0.25], ["Hf", "4e", 0, 0.5672, 0.25], ["B", "8f", 0.2429, 0.3395, 0.254], ["O", "8f", 0.0877, 0.3974, 0.0915], ["O", "8f", 0.1767, 0.0672, 0.5843], ["O", "8f", 0.2082, 0.2927, 0.7563]], "relaxed_in": "r²SCAN", "starting_structure": "a calculated one from the Alexandria database"}, "values": {"electron_mass_mₑ": 5.8, "electron_masses_by_direction_mₑ": {"at 3° from [101]": 2.9, "at 10° from [10−1]": 6.3, "along b": "over 50"}, "electron_density_of_states_mass_mₑ": 9.6, "effective_density_of_conduction_states_at_300_K_per_cm3": 7.5e+20, "distance_to_the_next_conduction_band_of_its_spin_eV": 0.0, "hole_mass_mₑ": 4.5, "hole_masses_by_direction_mₑ": {"at 3° from c": 2.1, "at 3° from the normal to the bc plane": 6.0, "along b": 38}, "hole_density_of_states_mass_mₑ": 5.0, "effective_density_of_valence_states_at_300_K_per_cm3": 2.8e+20, "distance_to_the_next_valence_band_of_its_spin_eV": 0.0}, "ground_state": {"method": "r²SCAN", "program": "dft", "energy_above_hull_meV_per_atom": 95, "magnetic_order": "antiferromagnetic"}, "notes_on_the_results": {"notes": ["Electrons: 2.89 mₑ at 3° from [101], 6.31 at 10° from [10−1] and 77 along b, with a harmonic mean of 5.79. Their density-of-states mass, with all bands and valleys, is 9.63 mₑ. Two bands of one spin meet at the edge, to within 5 meV.", "The gap of these bands, 0.56 eV, is well under HSE06's, 1.82, so their edges may be other states than the real ones, or have other shapes.", "The magnetic cell is twice as large as the crystal's primitive cell. That folds the bands, so the next band can be the same one, brought from another wavevector.", "The remaining notes are on the crystal's structure and ground state.", "Without a U, the gap in r²SCAN of a compound with moments on an open d shell can be several times too narrow."], "on_the_method": {"known_error": "We have no test on magnets or on bands as narrow as its electrons' and holes', whose masses depend strongly on the functional, and whose real carriers often hop as small polarons."}}, "run_times": {"this_property": ["r²SCAN single point with band energies, 6 runs (40 atoms, 90 k-points, spin-polarised): from 28 s (bands at 1 k-point) to 3.7 min (bands at 320 k-points) on 16 vCPUs (AMD EPYC), summing to 11 min.", "BoltzTraP2, band interpolation and Boltzmann transport (40 atoms, 12 bands, 293 irreducible k-points): 5 s on 4 vCPUs (AMD EPYC).", "Together these used 3.1 vCPU-hours."]}}